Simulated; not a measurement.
{"formula": "C10H8N2O4S", "space_group": "P-1", "property": "refractive index and optical absorption", "method": {"name": "r²SCAN+rVV10 by independent particles, moved to HSE06's gap, without excitons, local fields, phonons or spin–orbit coupling", "program": "dft", "known_error": "In our tests on three crystals of molecules or rare-gas atoms the refractive index was 6 to 9% too high, partly because their relaxed cells are denser than the measured ones."}, "notes": ["Local fields, which are strong in a molecule or a molecular ion, would lower the index most along its bonds, and can halve the birefringence, though they hardly changed a carbonate's.", "The onsets rest on HSE06's gap, which is too narrow in such crystals, and leave out excitons, which lower a real edge and so take back much of that error, or reverse it. In our two tests, that gap lay 0.3 and 0.4 eV above the measured edge of absorption.", "Coordinates of k are in the reciprocal axes of the conventional cell.", "The remaining notes are on the crystal's structure and ground state.", "In a crystal of molecules, the gap in r²SCAN+rVV10 was typically 35 to 45% narrower than by G₀W₀ in our tests."], "structure": {"cell": {"a": 5.999, "b": 6.955, "c": 13.151, "alpha": 78.37, "beta": 81.15, "gamma": 69.71}, "sites": [["C", "2i", 0.0217, 0.0308, 0.2696], ["C", "2i", 0.0474, 0.215, 0.5842], ["C", "2i", 0.115, 0.0904, 0.6776], ["C", "2i", 0.2229, 0.0252, 0.3117], ["C", "2i", 0.2331, 0.6512, 0.0995], ["C", "2i", 0.2472, 0.545, 0.2023], ["C", "2i", 0.2819, 0.899, 0.4056], ["C", "2i", 0.4369, 0.7025, 0.0638], ["C", "2i", 0.4608, 0.5808, 0.6531], ["C", "2i", 0.4575, 0.5215, 0.2417], ["H", "2i", 0.0269, 0.8725, 0.8044], ["H", "2i", 0.0864, 0.6892, 0.0523], ["H", "2i", 0.1456, 0.3122, 0.5381], ["H", "2i", 0.1095, 0.489, 0.2483], ["H", "2i", 0.1999, 0.6855, 0.5282], ["H", "2i", 0.2698, 0.0914, 0.7098], ["H", "2i", 0.3323, 0.118, 0.2727], ["H", "2i", 0.433, 0.8845, 0.4457], ["O", "2i", 0.2723, 0.555, 0.6339], ["O", "2i", 0.3118, 0.1732, 0.0568], ["O", "2i", 0.3407, 0.8574, 0.8993], ["O", "2i", 0.4203, 0.3185, 0.405], ["N", "2i", 0.1474, 0.7833, 0.4546], ["N", "2i", 0.4905, 0.802, 0.9627], ["S", "2i", 0.3587, 0.3723, 0.8462]], "relaxed_in": "r²SCAN+rVV10", "starting_structure": "a measured one from the Crystallography Open Database"}, "values": {"refractive_index_at_long_wavelengths": 1.86, "electronic_permittivity": 3.46, "refractive_index_at_589_nm": 1.95, "refractive_index_at_589_nm_by_polarisation": {"at 36° from b": 1.53, "at 13° from a": 2.03, "at 37° from c": 2.21}, "birefringence_at_long_wavelengths": 0.547, "birefringence_at_589_nm": 0.678, "abbe_number": 11, "onset_of_direct_absorption_at_1_per_μm_eV": 3.18, "onset_above_band_gap_eV": 0.03, "onset_of_direct_absorption_at_10_per_μm_eV": 3.42, "direct_absorption_at_589_nm_per_μm": 0, "efficiency_of_an_ideal_solar_cell_0.5_μm_thick_by_direct_absorption_percent": 2.9}, "ground_state": {"method": "r²SCAN+rVV10", "program": "dft", "energy_above_hull_meV_per_atom": 364, "magnetic_order": "none"}, "notes_on_the_results": {"notes": ["Every transition is moved up by 0.91 eV, which makes the least direct gap 3.18 eV, as in HSE06. The band gap in HSE06 is 3.15 eV, and without phonons nothing is absorbed between the two.", "The transition across r²SCAN+rVV10's least direct gap, at a point near k = (0.14, 0.56, 0.22), is weak: its Kane energy 2|p|²/m is 0.10 eV, as a mean over polarisations. That is summed over the 2 transitions within about 0.03 eV of the lowest. The first transition at that point whose mean Kane energy is 1 eV or more lies 2.92 eV higher.", "Some polarisation reaches 1 per μm at 3.18 eV, and at 3.68 eV all of them do, a spread of 0.50 eV. The first polarisation lies at 35° from c and the last at 36° from a, 90° apart.", "Up to 10 eV, the mean ε₂, smoothed by 0.1 eV, has 7 peaks, of which the lowest in energy and the most prominent are 2.9 at 3.6 eV, 3.7 at 6.1 eV, 2.4 at 7.6 eV and 2.4 at 9.0 eV.", "Sunlight (AM1.5G) offers 1.2 mA/cm² above the band gap of 3.15 eV, of which a film 500 nm thick on a mirror, with no reflection at its front, absorbs 1.1. With only the radiative loss of a perfect absorber with that gap, a film's efficiency would be 2.9%.", "The remaining notes are on the crystal's structure and ground state.", "Its volume ends 8% smaller than in the measured structure from which it began. The calculation leaves out thermal and zero-point expansion."]}, "run_times": {"this_property": ["HSE06 single point with band energies (50 atoms, 24 k-points, bands at 7 k-points): 54 s on 32 vCPUs (Intel Xeon).", "r²SCAN+rVV10 single point with independent-particle optics (50 atoms, 32 k-points, 210 bands, k·p interpolation between the k-points): 70 s on 16 vCPUs (Intel Xeon).", "r²SCAN+rVV10 single point with independent-particle optics (50 atoms, 32 k-points, 1 k-point for the optics, 65 empty bands): 37 s on 16 vCPUs (Intel Xeon).", "Together these used 57 vCPU-minutes."]}}